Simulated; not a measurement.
{"formula": "Mg2Pd4Al3", "space_group": "C2/m", "property": "orbital make-up of the electronic states", "method": {"name": "r²SCAN, with Löwdin's projections of the states", "program": "our DFT code", "known_error": "In our tests on 61 crystals, our DFT code and VASP agreed within 0.05 eV on a centre and 1 point on a share nine times in ten, but another choice of orbitals often changes a share by 10 to 60% of itself, and typically moves a centre by 0.1 eV, or by 0.3 for an early metal's d and 0.7 for a metal's p."}, "notes": ["Our DFT code projects the states on free atoms' orbitals, made orthogonal by Löwdin's method, and our own script averages over energy, so counts and shares are approximate.", "A shell's centre is the mean energy of the middle 80% of its filled states, over all its element's atoms, and its marks are the means around their 10% and 90% points. Its count includes its share of the bonds, so a formally empty shell has one too.", "Energies are from the Fermi level, and states are counted down to −12 eV, or −17 for Al 3p. A shell may have gaps between its marks, so its centre is a mean and needn't be a level. Weight in a distant band can pull a mark far out, and the centre too.", "Densities of states are of both spins, and are converged to about 5%, except beside narrow peaks and in dips. Those at the Fermi level are averaged over about 0.1 eV, so beside a steep edge they take in its tail.", "The rest of the states lies in shells that aren't named, such as most elements' outer s, or in no orbital, as between the atoms. Most metals' empty p shells aren't projected on, so their neighbours' counts and shares take in part of that weight."], "structure": {"cell": {"a": 7.588, "b": 4.471, "c": 8.338, "beta": 99.19}, "sites": [["Mg", "4i", 0.3662, 0, 0.2226], ["Pd", "4i", 0.0509, 0, 0.3298], ["Pd", "4i", 0.3172, 0, 0.8972], ["Al", "2a", 0, 0, 0], ["Al", "4i", 0.2694, 0, 0.5927]], "relaxed_in": "r²SCAN", "starting_structure": "a calculated one from the Alexandria database"}, "values": {"filled_shells": {"Pd 4d": {"electrons_per_atom": 9.5, "centre_eV": -3.82, "lower_mark_eV": -5.3, "upper_mark_eV": -2.4}, "Al 3p": {"electrons_per_atom": 2.5, "centre_eV": -3.55, "lower_mark_eV": -6.7, "upper_mark_eV": -0.6}}, "states_at_the_fermi_level_per_eV_per_atom": 0.32, "mean_states_per_eV_per_atom_in_ranges_from_the_fermi_level": {"−1.5 to 0 eV": 0.31, "−0.3 to 0 eV": 0.31, "0 to 0.3 eV": 0.34, "0 to 1.5 eV": 0.28}, "shares_at_the_fermi_level_percent": {"Al 3p": 46, "Pd 4d": 28, "the rest": 26}, "states_at_the_fermi_level_per_eV_per_atom_of_its_element": {"Pd 4d": 0.21, "Al 3p": 0.45}}, "ground_state": {"method": "r²SCAN", "program": "our DFT code", "energy_above_hull_meV_per_atom": 59, "magnetic_order": "none"}, "notes_on_the_results": {"notes": ["Within 1.5 eV of the Fermi level the density of states, per eV and atom and averaged over about 0.1 eV, is highest (0.37) at −0.65 eV. Within 1.5 eV of the Fermi level it is lowest (0.22) at the upper end of that range."]}, "run_times": {"this_property": ["Our DFT code, r²SCAN single point with density of states (9 atoms, 405 k-points, 2,312-point k-mesh for the density of states): 29 s on 16 vCPUs (AMD EPYC)."]}}